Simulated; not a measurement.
{"material": "amorphous SiO₂/largely crystalline HfO₂ with an oxide layer of 50% Ca and 50% Zr", "family": "dipole layers between amorphous silica and largely crystalline hafnia", "design": {"dopant": "Zr", "codopant": "Ca", "share": 50}, "added_cations_1e14_per_cm2": {"Ca": 3.63, "Zr": 3.63}, "method": "Learned potentials made this structure. NEP89 quenched the two films, and PET-MAD relaxed them, and then, with every mass set to 25 u, melted the middle of the stack at 5000 K, held it at 3200 K for 4.5 ps, cooled it to 1400 K in 9 ps and then to 100 K, and relaxed it. r²SCAN at 500 eV (PAW, Γ point, dipole correction) then relaxed it for up to 12 steps, towards 0.12 eV/Å. Atoms tagged 0 stayed where the potentials put them, and those tagged 2 moved as one body. The undoped stacks' and crystalline oxides' values were calculated beforehand in the DFT code, with the same PAW files. A threshold shift is the vacuum step of a blank, which is the same stack with a layer of HfO₂, less this stack's.", "check_against_measurements": "This method missed its check: for six elements, differences between mean shifts were 0.32 V off, where 0.25 was allowed and predicting no change gives 0.44. That supports a large change's direction, and not its size. The other quantities are unchecked. No measured shift was compared for Ca. No measured shift was compared for Zr.", "limits": "There is no silicon channel, gate metal or fixed charge, and the layer was put at the interface by hand. The potentials have no explicit long-range electrostatics. PET-MAD's energies favour large dipoles more than r²SCAN's do, so it probably exaggerates differences between layers. The slab's free faces can set its gap. The melt's height is fixed by an assumed volume for each oxide, which the added thickness mostly repeats.", "note": "This is one small glass. Its step scatters from glass to glass by 0.6 to 1.2 V, depending on the layer, so only the mean of many is a prediction. A state's shares are as the DFT code divides it among the atoms, and another division would give other shares.", "zero_of_the_shifts": "The blank only adds HfO₂ to HfO₂, which should shift nothing, yet its vacuum step lies 0.26 ± 0.05 V from that of the stack with no layer, for an unknown cause. So the zero of these shifts is unsure by about that much, and those from the blank were mostly more negative than the measured ones.", "threshold_shift_of_all_cells_V": {"mean": -0.482, "standard_error": 0.075, "cells": 127, "mean_from_the_stack_with_no_layer": -0.213}, "r2SCAN": {"vacuum_step_hafnia_less_silica_eV": -1.026, "slab_gap_eV": 4.196, "highest_filled_state_shares": {"O": 0.93, "Si": 0.05, "Hf": 0.0, "Zr": 0.0, "Ca": 0.02}, "lowest_empty_state_shares": {"O": 0.4, "Si": 0.0, "Hf": 0.6, "Zr": 0.0, "Ca": 0.0}, "threshold_shift_V": -0.977, "largest_force_left_eV_per_angstrom": 0.092, "dopants": {"Ca": {"effective_coordination_number": 4.94, "oxygen_bond_angstrom": 2.337, "share_of_its_oxygens_on_Si": 0.68, "share_of_its_oxygens_on_Hf": 0.32}, "Zr": {"effective_coordination_number": 5.46, "oxygen_bond_angstrom": 2.065, "share_of_its_oxygens_on_Si": 0.4, "share_of_its_oxygens_on_Hf": 0.6}}, "Si_O_Si_bridges": 40, "oxygens_on_one_Si": 16, "O_O_bonds": 0}, "structure_from_the_learned_potentials": {"cell_angstrom": [10.5, 10.5, 30.0], "elements": "O O Si O Si Si Si O O O O Si O O O O O O O Si O Si O Si O Si Si O O Si O Si O O O O O Si O O Si O Si Si O O Si O O O O Si Si O O O Si O Si O O O O O O O O Si O Si Si O Hf O O Hf O Hf O O Hf O Hf O O O O O Hf Hf O O Hf O O O O Hf O O Hf O O O O O O O Hf Hf O O O O Hf O Hf O Hf Hf O O Hf Hf Hf O O Hf O O Hf O Hf O O O O Hf O Hf O O O O Zr Zr O O Ca O O Ca O O O Ca O O Zr Ca O O O Zr", "tags": "01110001101101101001010101101101101111000100010111111011000110001001110122111111122221211221121121211211112212212122222112221121222221112211212111111111111111111111", "positions_angstrom": [[1.367, 3.552, 9.468], [8.818, 5.956, 13.307], [6.737, 5.104, 9.969], [3.449, 5.552, 14.392], [2.68, 0.043, 7.673], [1.785, 3.06, 7.972], [7.221, 2.867, 6.357], [3.737, 0.658, 12.041], [9.187, 10.044, 11.381], [1.906, 1.447, 7.905], [6.667, 10.025, 12.004], [3.016, 9.766, 12.185], [5.672, 4.278, 9.06], [0.066, 3.633, 14.614], [5.6, 8.808, 14.124], [3.459, 10.0, 9.019], [2.63, 3.147, 13.994], [0.466, 3.497, 7.047], [2.461, 7.602, 8.999], [1.048, 2.676, 13.768], [6.526, 1.433, 5.956], [10.252, 8.647, 17.039], [8.234, 2.994, 7.709], [7.725, 0.041, 10.808], [9.153, 5.465, 6.979], [5.969, 5.217, 12.199], [1.405, 0.6, 15.908], [6.089, 9.77, 7.19], [7.441, 1.574, 10.728], [6.864, 9.567, 13.54], [8.081, 5.749, 9.297], [0.054, 9.207, 11.295], [0.813, 2.726, 12.132], [5.876, 3.805, 6.57], [0.949, 1.216, 14.469], [10.344, 7.69, 11.919], [5.752, 6.134, 10.851], [1.195, 3.955, 11.096], [10.291, 7.312, 8.292], [7.688, 7.738, 7.767], [4.943, 3.433, 7.88], [1.308, 9.799, 12.132], [8.811, 6.591, 8.1], [9.366, 3.856, 6.827], [3.839, 0.305, 6.525], [3.591, 8.596, 11.151], [5.399, 0.698, 6.922], [2.538, 4.618, 11.791], [7.544, 6.802, 15.613], [6.327, 6.118, 13.467], [3.074, 9.08, 13.655], [10.265, 6.167, 12.543], [7.665, 6.88, 14.011], [5.242, 8.067, 8.98], [7.061, 4.266, 11.384], [0.04, 5.109, 11.325], [3.756, 8.474, 9.551], [8.5, 3.417, 5.437], [6.584, 8.789, 8.357], [4.843, 4.124, 12.696], [10.339, 7.332, 16.128], [1.533, 9.385, 7.376], [3.312, 3.668, 7.67], [7.314, 9.8, 9.406], [5.767, 2.081, 16.021], [0.505, 9.265, 9.769], [5.182, 1.82, 8.112], [6.73, 0.782, 16.024], [8.034, 8.412, 13.592], [3.296, 4.443, 13.245], [1.046, 8.33, 8.555], [1.347, 1.42, 17.276], [8.494, 9.572, 23.028], [4.996, 0.508, 24.556], [4.936, 7.514, 16.583], [1.6, 0.156, 19.067], [1.532, 1.514, 20.592], [4.957, 5.211, 19.082], [10.304, 3.838, 19.061], [6.756, 4.037, 18.882], [1.485, 5.205, 19.199], [10.241, 5.44, 22.747], [1.489, 4.321, 23.032], [3.244, 0.184, 22.744], [3.242, 5.432, 22.738], [10.14, 0.794, 19.124], [10.244, 0.19, 22.736], [1.585, 4.061, 20.921], [6.79, 7.992, 17.081], [6.744, 6.908, 24.129], [1.492, 0.506, 24.557], [0.426, 9.777, 16.023], [8.239, 0.185, 18.85], [1.489, 2.948, 24.506], [1.444, 9.303, 20.832], [0.502, 8.848, 18.486], [4.988, 2.95, 24.51], [8.642, 5.164, 19.118], [3.241, 2.906, 22.55], [4.79, 4.777, 17.031], [6.685, 2.676, 20.453], [8.491, 5.76, 24.563], [4.986, 9.243, 20.954], [1.548, 6.739, 20.624], [8.897, 4.823, 17.004], [4.95, 1.504, 20.876], [10.242, 8.163, 22.55], [6.742, 8.161, 22.546], [6.844, 7.83, 20.447], [10.243, 6.91, 24.135], [4.993, 5.759, 24.552], [8.504, 6.686, 20.587], [10.244, 2.914, 22.549], [6.867, 6.584, 18.555], [3.244, 6.905, 24.125], [3.243, 8.158, 22.541], [10.244, 1.656, 24.13], [6.744, 0.189, 22.739], [6.744, 1.654, 24.134], [3.241, 2.656, 20.494], [8.464, 3.997, 20.87], [8.494, 0.507, 24.556], [1.493, 9.572, 23.028], [3.243, 1.655, 24.134], [10.311, 7.897, 20.354], [4.984, 4.07, 20.843], [8.492, 8.202, 24.502], [3.241, 7.874, 20.362], [4.992, 8.2, 24.5], [8.495, 2.948, 24.504], [4.992, 4.317, 23.031], [6.744, 5.436, 22.74], [8.493, 4.324, 23.034], [3.288, 9.291, 18.93], [6.587, 9.17, 18.917], [8.579, 9.233, 20.638], [1.495, 8.2, 24.501], [4.994, 9.571, 23.028], [3.209, 6.438, 18.67], [10.157, 2.446, 20.47], [1.495, 5.759, 24.558], [3.239, 3.92, 18.928], [6.738, 2.91, 22.553], [7.158, 0.398, 14.451], [4.087, 9.117, 15.418], [3.356, 6.135, 16.356], [8.05, 0.971, 16.94], [5.041, 6.771, 20.445], [3.591, 2.518, 16.879], [8.696, 8.936, 17.451], [0.738, 6.12, 13.826], [1.054, 8.316, 14.236], [8.333, 1.493, 20.559], [10.286, 6.392, 18.887], [5.867, 9.952, 16.555], [5.587, 1.838, 11.843], [1.589, 5.08, 16.925], [3.411, 1.298, 18.855], [10.422, 5.273, 15.802], [6.844, 3.991, 16.518], [2.55, 7.888, 15.892], [3.021, 0.316, 15.836], [6.485, 1.282, 18.92], [4.948, 0.045, 19.409]]}, "structure_after_r2SCAN": {"cell_angstrom": [10.5, 10.5, 30.0], "elements": "O O Si O Si Si Si O O O O Si O O O O O O O Si O Si O Si O Si Si O O Si O Si O O O O O Si O O Si O Si Si O O Si O O O O Si Si O O O Si O Si O O O O O O O O Si O Si Si O Hf O O Hf O Hf O O Hf O Hf O O O O O Hf Hf O O Hf O O O O Hf O O Hf O O O O O O O Hf Hf O O O O Hf O Hf O Hf Hf O O Hf Hf Hf O O Hf O O Hf O Hf O O O O Hf O Hf O O O O Zr Zr O O Ca O O Ca O O O Ca O O Zr Ca O O O Zr", "tags": "01110001101101101001010101101101101111000100010111111011000110001001110122111111122221211221121121211211112212212122222112221121222221112211212111111111111111111111", "positions_angstrom": [[1.367, 3.552, 9.468], [8.902, 5.928, 13.091], [6.754, 5.089, 9.959], [3.559, 5.664, 14.212], [2.68, 0.043, 7.673], [1.785, 3.06, 7.972], [7.221, 2.867, 6.357], [3.752, 0.769, 11.833], [9.221, 10.092, 11.367], [1.906, 1.447, 7.905], [6.686, 10.099, 11.925], [3.078, 9.873, 12.106], [5.672, 4.278, 9.06], [0.088, 3.611, 14.522], [5.761, 8.776, 14.051], [3.459, 10.0, 9.019], [2.676, 3.239, 13.934], [0.466, 3.497, 7.047], [2.461, 7.602, 8.999], [1.114, 2.713, 13.681], [6.526, 1.433, 5.956], [10.522, 8.63, 16.825], [8.234, 2.994, 7.709], [7.775, 0.088, 10.753], [9.153, 5.465, 6.979], [6.026, 5.182, 12.179], [1.612, 0.631, 15.732], [6.089, 9.77, 7.19], [7.511, 1.617, 10.611], [6.989, 9.548, 13.411], [8.081, 5.749, 9.297], [0.097, 9.269, 11.299], [0.86, 2.779, 12.062], [5.876, 3.805, 6.57], [1.103, 1.233, 14.317], [10.455, 7.744, 11.904], [5.804, 6.132, 10.859], [1.248, 3.997, 11.042], [10.291, 7.312, 8.292], [7.688, 7.738, 7.767], [4.943, 3.433, 7.88], [1.373, 9.86, 12.1], [8.811, 6.591, 8.1], [9.366, 3.856, 6.827], [3.839, 0.305, 6.525], [3.608, 8.621, 11.142], [5.399, 0.698, 6.922], [2.615, 4.648, 11.69], [7.82, 6.811, 15.447], [6.444, 6.017, 13.469], [3.243, 9.254, 13.587], [10.362, 6.188, 12.423], [7.801, 6.852, 13.849], [5.242, 8.067, 8.98], [7.091, 4.223, 11.344], [0.131, 5.183, 11.177], [3.756, 8.474, 9.551], [8.5, 3.417, 5.437], [6.584, 8.789, 8.357], [4.893, 4.09, 12.639], [10.597, 7.326, 15.902], [1.533, 9.385, 7.376], [3.312, 3.668, 7.67], [7.314, 9.8, 9.406], [6.052, 2.105, 15.793], [0.505, 9.265, 9.769], [5.182, 1.82, 8.112], [6.987, 0.79, 15.875], [8.114, 8.357, 13.326], [3.356, 4.496, 13.147], [1.046, 8.33, 8.555], [1.559, 1.443, 17.101], [8.804, 9.463, 22.76], [5.306, 0.398, 24.288], [5.184, 7.544, 16.445], [1.905, 0.098, 18.826], [1.85, 1.428, 20.343], [5.262, 5.153, 18.845], [10.597, 3.772, 18.796], [7.044, 3.992, 18.62], [1.772, 5.131, 18.967], [10.552, 5.331, 22.479], [1.8, 4.212, 22.764], [3.554, 0.075, 22.476], [3.552, 5.322, 22.47], [10.444, 0.712, 18.905], [10.554, 0.08, 22.468], [1.868, 3.95, 20.654], [7.042, 7.988, 16.898], [7.054, 6.798, 23.861], [1.802, 0.397, 24.289], [0.69, 9.769, 15.826], [8.544, 0.138, 18.636], [1.799, 2.839, 24.238], [1.768, 9.216, 20.57], [0.801, 8.78, 18.253], [5.299, 2.84, 24.242], [8.929, 5.1, 18.89], [3.552, 2.796, 22.282], [5.071, 4.795, 16.778], [6.986, 2.606, 20.189], [8.801, 5.65, 24.295], [5.274, 9.164, 20.678], [1.846, 6.656, 20.378], [9.114, 4.815, 16.808], [5.25, 1.418, 20.615], [10.552, 8.054, 22.282], [7.053, 8.052, 22.278], [7.148, 7.757, 20.203], [10.554, 6.801, 23.867], [5.303, 5.649, 24.284], [8.804, 6.609, 20.349], [10.554, 2.804, 22.281], [7.163, 6.551, 18.321], [3.554, 6.795, 23.857], [3.553, 8.048, 22.273], [10.555, 1.547, 23.862], [7.055, 0.079, 22.471], [7.054, 1.545, 23.866], [3.552, 2.575, 20.226], [8.768, 3.912, 20.611], [8.804, 0.397, 24.288], [1.803, 9.462, 22.76], [3.554, 1.545, 23.866], [10.615, 7.815, 20.105], [5.286, 3.984, 20.578], [8.803, 8.092, 24.234], [3.537, 7.816, 20.099], [5.302, 8.09, 24.232], [8.805, 2.839, 24.236], [5.303, 4.207, 22.763], [7.054, 5.327, 22.472], [8.804, 4.214, 22.766], [3.592, 9.228, 18.651], [6.904, 9.128, 18.707], [8.891, 9.151, 20.398], [1.805, 8.091, 24.233], [5.304, 9.461, 22.76], [3.496, 6.393, 18.445], [10.475, 2.375, 20.209], [1.805, 5.65, 24.29], [3.543, 3.87, 18.672], [7.048, 2.8, 22.285], [7.409, 0.316, 14.337], [4.286, 9.181, 15.342], [3.615, 6.168, 16.215], [8.342, 0.947, 16.737], [5.342, 6.695, 20.196], [3.839, 2.538, 16.642], [8.972, 8.913, 17.232], [0.855, 6.05, 13.676], [1.318, 8.239, 14.077], [8.639, 1.426, 20.323], [10.58, 6.325, 18.633], [6.063, 10.015, 16.458], [5.629, 1.888, 11.673], [1.87, 5.046, 16.726], [3.712, 1.247, 18.578], [10.661, 5.262, 15.684], [7.103, 4.038, 16.22], [2.785, 7.92, 15.781], [3.242, 0.403, 15.669], [6.791, 1.238, 18.68], [5.25, -0.011, 19.132]]}, "run_times": ["melt and quench of 2 cells with the learned potential PET-MAD, 64 runs (164 atoms): 1,963 to 5,732 s each on 4 vCPUs (AMD EPYC, Intel Xeon).", "r²SCAN relaxation, 127 runs (164 atoms): 104 to 916 s each on 16 vCPUs (AMD EPYC, Intel Xeon).", "HSE06 single point, 4 runs (164 atoms): 477 to 692 s each on 16 vCPUs (AMD EPYC, Intel Xeon)."]}